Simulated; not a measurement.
{"formula": "Y2ZrNi9", "space_group": "R-3m", "property": "relaxed structure and formation energy", "method": {"name": "r²SCAN", "program": "dft", "known_error": "On magnetic metals in our tests, it missed measured formation enthalpies by 0.08 eV per atom and volumes by 2% on average. Its competing phases and elements may have used any of our builds. Put on one zero, their energies agreed within 0.13 meV per atom in nine of ten, but about one magnetic run in fifty ended in another state."}, "notes": ["A learned potential took the relaxation's first steps, and DFT finished it. No distortion of lower symmetry was looked for, except any that an order of spins or orbitals brings, so the crystal may be unstable against one.", "The hull is built from a list of measured and predicted phases of these elements, in the same method. Most of those were relaxed by a learned potential and then loosely by DFT, which in a few left the potential's cell as it was.", "In our tests the cohesive energies of 22 transition metals missed by 0.4 eV per atom on average, and a compound carries its elements' errors in proportion.", "The states at the Fermi level are averaged over about 0.1 eV.", "A label such as Ni1 counts that element's sites, in the structure's order.", "The formation energy is relative to hcp Y (ferromagnetic in r²SCAN, unlike the real metal; the moments lower that metal by about 40 meV per Y atom), ω-Zr (lower in r²SCAN than its usual form) and ferromagnetic fcc Ni.", "Our list of phases has no other structure of this formula, so none was compared."], "caution": "Some of these results are doubtful; see the notes after them.", "values": {"formation_energy_eV_per_atom": -0.328, "energy_above_hull_meV_per_atom": 52, "cohesive_energy_eV_per_atom": 4.98, "band_gap_eV": 0.0, "states_at_fermi_level_per_eV_per_atom": 0.9, "unenhanced_sommerfeld_coefficient_mJ_per_K2_per_mol_of_atoms": 2.13, "density_g_per_cm3": 8.04, "volume_Å3_per_atom": 13.72, "magnetic_order": "ferromagnetic", "kind_of_order_is_decided_in_this_method": false, "net_moment_μB_per_formula_unit": 1.48, "dimensions_of_bonding": 3, "is_polar": false, "nearest_neighbours_Å": {"Ni–Ni": 2.4, "Y–Ni": 2.79, "Zr–Ni": 2.8}, "neighbours": {"Y": "12 Ni (6 at 2.79, 3 at 2.89 and 3 at 3.13 Å), 3 Y at 3.14 Å and 1 Zr at 3.32 Å", "Zr": "18 Ni (6 at 2.80 and 12 at 3.11 Å) and 2 Y at 3.32 Å", "Ni1": "6 Ni at 2.52 Å and 6 Y at 2.89 Å [icosahedron]", "Ni2": "9 Ni (6 at 2.40 and 3 at 2.80 Å) and 3 Zr at 2.80 Å", "Ni3": "7 Ni at 2.40 to 2.52 Å, 3 Y (2 at 2.79 and 1 at 3.13 Å) and 2 Zr at 3.11 Å [icosahedron]"}, "lowest_mixture_of_other_formulas": [{"formula": "YNi3", "space_group": "R-3m", "share_of_atoms": 0.667, "formation_energy_eV_per_atom": -0.349, "structure_is_from": "the Materials Project"}, {"formula": "ZrNi3", "space_group": "P6_3/mmc", "share_of_atoms": 0.333, "formation_energy_eV_per_atom": -0.441, "structure_is_from": "the Materials Project"}], "energy_above_that_mixture_meV_per_atom": 52}, "structure": {"cell": {"a": 4.856, "c": 24.185}, "sites": [["Y", "6c", 0, 0, 0.1373], ["Zr", "3a", 0, 0, 0], ["Ni", "3b", 0, 0, 0.5], ["Ni", "6c", 0, 0, 0.3335], ["Ni", "18h", 0.1662, 0.8338, 0.2529]], "relaxed_in": "r²SCAN", "before_relaxation": {"source": "a calculated one from the Alexandria database", "space_group": "R-3m", "cell": {"a": 4.901, "c": 24.444}, "sites": [["Y", "6c", 0, 0, 0.1375], ["Zr", "3a", 0, 0, 0], ["Ni", "3b", 0, 0, 0.5], ["Ni", "6c", 0, 0, 0.3333], ["Ni", "18h", 0.1665, 0.8335, 0.2524]]}}, "notes_on_the_results": {"notes": ["The magnetic order is undecided, since the lowest states are too close to rank with confidence. DFT often gives a metal weak moments that the real one lacks, so this one's may not be real."]}, "run_times": {"relaxation_and_ground_state": ["The learned potential PET-OMat, first guess at the structure, which DFT may not use (12 atoms): 14 s on 4 vCPUs (AMD EPYC).", "r²SCAN single point, 10 runs (12 atoms): from 10 s (242 k-points, light settings) to 81 s (242 k-points, spin-polarised, light settings) on 4 vCPUs (Intel Xeon), summing to 6.4 min.", "r²SCAN single point, 28 runs (spin-polarised): from 12 s (12 atoms, 242 k-points, light settings) to 2.1 min (24 atoms, 128 k-points, light settings) on 16 vCPUs, summing to 21 min.", "r²SCAN relaxation, 3 runs: from 16 s (12 atoms, 256 k-points, 5 steps) to 4.3 min (24 atoms, 289 k-points, spin-polarised, 6 steps) on 16 vCPUs (Intel Xeon), summing to 5.1 min.", "r²SCAN single point with band energies (12 atoms, 578 k-points, bands at 154 k-points, spin-polarised): 33 s on 16 vCPUs (Intel Xeon).", "Together these used 7.4 vCPU-hours."]}}